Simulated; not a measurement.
{"conductor": "Cu (fcc)", "boundary": "Σ5 (001) twist boundary", "disorientation_deg": 36.9, "guest": "Ni", "series": ["The resistance that guests add to the Σ5 (001) twist boundary of Cu (fcc)", "The resistance that Ni adds to conductors' grain boundaries"], "method": "Landauer transmission at zero bias between two semi-infinite perfect crystals, from plane-wave PAW DFT in our DFT code, in r²SCAN, PBEsol and LAK (the meta-GGA of Lebeda, Aschebrock and Kümmel), all on one structure. The junction's potential comes from a slab of 140 atoms, with about 15 Å or more of each crystal, k-points that span 38 Å or more, a Gaussian smearing of 0.1 eV and no search for lower electronic states. Each crystal's potential comes from a bulk run of its own. The plane waves fade out smoothly around 480 eV in r²SCAN, 360 eV in PBEsol and 570 eV in LAK. The conductance per area, G, is averaged over the electrons' energies at 300 K, with the atoms at rest, and is summed over 1,088 inequivalent k-points in r²SCAN, which the program refined. With G₁ and G₂ the perfect crystals' ballistic conductances, the specific resistance is 1/G − (1/G₁ + 1/G₂)/2, a formula that takes the arriving electrons' directions to be randomised. 1 fΩ m² is 10⁻¹⁵ Ω m². Those sizes and methods are of the cell with 3.13 guests per nm². The clean boundary has the same cutoffs, in its own repeat.", "structure_found_by": "The clean boundary is flat, ordered and at 0 K. 11,328 trials on interatomic potentials, ranked by the learned potential PET-MAD, proposed its forms. r²SCAN relaxed the best in a periodic bicrystal, whose boundaries are about 14 Å apart, and this is the lowest that ended soundly, or the simplest that ties with it. It was then set between two perfect crystals at r²SCAN's lattice, which were held at the offset of that bicrystal's grains, and r²SCAN relaxed the 22 Å between them again, in a slab with about 7 Å or more of each. At 1.56 guests per nm², a learned potential proposed the guest's sites, r²SCAN relaxed 14 of them, and the lowest sound one was taken. Each denser cell starts from that site in a smaller repeat, with no new search, so it needn't be the lowest form at its coverage, and whether it would form wasn't calculated. Every cell was relaxed as a bicrystal with guests at one of its two boundaries, whose grains could part and slide, and then between perfect crystals as the clean one was. The guests are an ordered array, and not a random one. The dilute guest had no moment over 0.1 μB, so no cell has spin.", "tests": "On 15 ordered grain boundaries in 11 conductors, 25 Å of each crystal in the slab changed the resistance by at most 0.5%. Relaxing a region about 10 Å thicker around each of those boundaries changed its resistance by at most 2%. As a second code, SIESTA with TBtrans repeated 200 of our smaller ordered boundaries in PBEsol, on the same structures and by the same formula. Of those, 95 had a guest, and 183 were drawn at random. It gave no result on 2 more. Our DFT code's whole resistance differed from SIESTA's by a median 1.3%, and by at most 20%. In seven null tests, in which the guest was the host's own atom in a shaken supercell, the resistance came within 1.5% of the clean boundary's, and our margin for a real change is twice that. Without the refined run, what the guests add in the main method moved by a median 0.2% of the clean boundary's resistance, and by at most 3%, in 51 cells of 19 cases. A null test at copper's coherent twin was then 3.6% off, so without that run the margin is 7% at a boundary that reflects under a tenth.", "lab_check": "We found no usable measurement of what a known amount of an impurity adds to a boundary's resistance. On elemental metals' clean boundaries this method missed its lab check, as in earlier studies, since real polycrystals resisted up to several times as much.", "the_dilute_site": {"about": "In r²SCAN, PBEsol and RPBE, on r²SCAN's structures, scaled to each method's lattice, at a fixed length and at 0 K. A negative energy favours the boundary over the guest's lowest site in the bulk. In 20 tests, twice the area moved such an energy by about 0.04 eV on average (3 to 6% of the mean size), and by 0.2 eV at most. The lab check above isn't of these energies.", "sort": "in place of Cu", "distance_from_the_boundary's_plane_A": 2.81, "segregation_energy_eV": {"r²SCAN": 0.01, "PBEsol": 0.02, "RPBE": 0.01}}, "by_coverage": [{"guests_per_nm2": 1.56, "guests'_spacing_along_their_rows_and_between_those_A": [8.0, 8.0], "doubts": ["Some of these results are doubtful; see the notes after them."], "results": {"r²SCAN": {"specific_resistance_fOhm_m2": 0.175, "conductance_per_fOhm_m2": 0.927, "perfect_crystal's_ballistic_conductance_per_fOhm_m2": 1.11, "percent_of_channels_reflected": 16.3, "percent_that_must_reflect_for_want_of_a_channel_at_the_same_wavevector_of_this_cell": 2.0, "program's_estimate_of_the_k_sum's_error_in_the_conductance_percent": 0.2}, "PBEsol": {"specific_resistance_fOhm_m2": 0.177, "conductance_per_fOhm_m2": 0.928, "perfect_crystal's_ballistic_conductance_per_fOhm_m2": 1.11, "percent_of_channels_reflected": 16.4, "percent_that_must_reflect_for_want_of_a_channel_at_the_same_wavevector_of_this_cell": 2.0, "program's_estimate_of_the_k_sum's_error_in_the_conductance_percent": 0.2}, "LAK": {"specific_resistance_fOhm_m2": 0.174, "conductance_per_fOhm_m2": 0.9259, "perfect_crystal's_ballistic_conductance_per_fOhm_m2": 1.1, "percent_of_channels_reflected": 16.1, "percent_that_must_reflect_for_want_of_a_channel_at_the_same_wavevector_of_this_cell": 2.0, "program's_estimate_of_the_k_sum's_error_in_the_conductance_percent": 0.2}}, "clean_boundary's_specific_resistance_fOhm_m2": {"r²SCAN": 0.158, "PBEsol": 0.16, "LAK": 0.156}, "added_resistance_fOhm_m2": {"r²SCAN": 0.017, "PBEsol": 0.017, "LAK": 0.018}, "added_as_percent_of_the_clean": {"r²SCAN": 11, "PBEsol": 10, "LAK": 11}, "agreement": "All 3 methods with a value have it raise the resistance, by 10% to 11%.", "in_r²SCAN": {"guest's_neighbours_within_1.25_times_its_shortest_bonds_A": {"Cu": [2.45, 2.48, 2.48, 2.51, 2.51, 2.51, 2.52, 2.52, 2.53, 2.53, 2.55, 2.62]}, "widening_over_the_clean_boundary_A": -0.01, "grains'_slide_from_the_start_A": 0.03, "largest_change_in_a_distance_under_3.5_A_from_the_start_A": 0.03, "guest's_Bader_charge_e": -0.08}, "notes_on_the_results": {"doubts": ["In r²SCAN and PBEsol and LAK this cell or the clean one lacks the second, refined self-consistent run, so their difference is less sure."]}}, {"guests_per_nm2": 3.13, "guests'_spacing_along_their_rows_and_between_those_A": [5.7, 5.7], "doubts": ["Some of these results are doubtful; see the notes after them."], "results": {"r²SCAN": {"specific_resistance_fOhm_m2": 0.198, "conductance_per_fOhm_m2": 0.908, "perfect_crystal's_ballistic_conductance_per_fOhm_m2": 1.11, "percent_of_channels_reflected": 18.0, "percent_that_must_reflect_for_want_of_a_channel_at_the_same_wavevector_of_this_cell": 5.0, "program's_estimate_of_the_k_sum's_error_in_the_conductance_percent": 0.3}, "PBEsol": {"specific_resistance_fOhm_m2": 0.199, "conductance_per_fOhm_m2": 0.9091, "perfect_crystal's_ballistic_conductance_per_fOhm_m2": 1.11, "percent_of_channels_reflected": 18.1, "percent_that_must_reflect_for_want_of_a_channel_at_the_same_wavevector_of_this_cell": 5.0, "program's_estimate_of_the_k_sum's_error_in_the_conductance_percent": 0.3}, "LAK": {"specific_resistance_fOhm_m2": 0.197, "conductance_per_fOhm_m2": 0.9067, "perfect_crystal's_ballistic_conductance_per_fOhm_m2": 1.1, "percent_of_channels_reflected": 17.9, "percent_that_must_reflect_for_want_of_a_channel_at_the_same_wavevector_of_this_cell": 5.0, "program's_estimate_of_the_k_sum's_error_in_the_conductance_percent": 0.3}}, "clean_boundary's_specific_resistance_fOhm_m2": {"r²SCAN": 0.158, "PBEsol": 0.16, "LAK": 0.156}, "added_resistance_fOhm_m2": {"r²SCAN": 0.04, "PBEsol": 0.039, "LAK": 0.041}, "added_as_percent_of_the_clean": {"r²SCAN": 25, "PBEsol": 24, "LAK": 26}, "agreement": "All 3 methods with a value have it raise the resistance, by 24% to 26%.", "in_r²SCAN": {"guest's_neighbours_within_1.25_times_its_shortest_bonds_A": {"Cu": [2.46, 2.48, 2.48, 2.5, 2.51, 2.51, 2.52, 2.52, 2.53, 2.53, 2.55, 2.6]}, "widening_over_the_clean_boundary_A": -0.04, "grains'_slide_from_the_start_A": 0.06, "largest_change_in_a_distance_under_3.5_A_from_the_start_A": 0.06, "guest's_Bader_charge_e": -0.08}, "notes_on_the_results": {"doubts": ["In r²SCAN and PBEsol and LAK this cell or the clean one lacks the second, refined self-consistent run, so their difference is less sure."]}}], "the_boundary": {"about": "In r²SCAN, for the clean boundary in the periodic bicrystal. A bond joins atoms within 3.05 Å. An atom is disturbed if its neighbours lie, as a root mean square, over a tenth of the shortest bond from their places in either grain.", "lattice_constants_A": [3.576, 3.576, 3.576], "energy_J_m2": 0.824, "excess_volume_A3_per_A2": 0.3, "repeat's_area_A2": 32.0, "the_boundary's_plane_is": "no mirror or glide plane", "disturbed_atoms_per_nm2": 31.3, "net_bonds_missing_per_nm2": 25.0, "shortest_distances_A": {"bicrystal": {"Cu–Cu": 2.35}, "bulk": {"Cu–Cu": 2.53}}}, "structure_at_3.13_guests_per_nm2": {"guest's_place_among_the_atoms_between_counted_from_0": 21, "repeat_in_the_plane_A": [[5.6536, 0.0, 0.0], [0.0, 5.6536, 0.0]], "lower_crystal": {"fills_the_heights_below_A": 2.841, "vectors_A": [[-1.1307, 2.2614, 0.0], [-2.2614, -1.1307, 0.0], [1.6961, -0.5654, 1.7878]], "atoms_A": [["Cu", 1.422, 4.229, 5.523]]}, "atoms_between_A": [["Cu", 5.382, 4.794, 3.739], ["Cu", 3.12, 3.665, 3.738], ["Cu", 0.859, 2.534, 3.738], ["Cu", 4.251, 1.402, 3.737], ["Cu", 1.988, 0.271, 3.738], ["Cu", 1.425, 4.23, 5.532], ["Cu", 4.818, 3.099, 5.531], ["Cu", 2.556, 1.968, 5.528], ["Cu", 0.293, 0.837, 5.531], ["Cu", 3.687, 5.359, 5.531], ["Cu", 4.253, 1.402, 7.314], ["Cu", 1.99, 0.274, 7.317], ["Cu", 0.862, 2.534, 7.318], ["Cu", 3.125, 3.664, 7.318], ["Cu", 5.383, 4.794, 7.328], ["Cu", 2.564, 1.964, 9.098], ["Cu", 1.436, 4.231, 9.104], ["Cu", 0.29, 0.849, 9.107], ["Cu", 3.683, 5.366, 9.108], ["Cu", 4.817, 3.086, 9.111], ["Cu", 5.387, 4.811, 10.83], ["Ni", 4.237, 1.409, 10.884], ["Cu", 3.114, 3.624, 10.89], ["Cu", 0.878, 2.521, 10.891], ["Cu", 2.015, 0.303, 10.895], ["Cu", 4.877, 3.12, 12.597], ["Cu", 3.715, 5.299, 12.603], ["Cu", 1.406, 4.296, 12.615], ["Cu", 0.22, 0.829, 12.621], ["Cu", 2.588, 1.958, 12.824], ["Cu", 5.424, 4.788, 14.543], ["Cu", 2.118, 3.642, 14.757], ["Cu", 0.941, 1.462, 14.768], ["Cu", 4.29, 2.455, 14.765], ["Cu", 3.11, 0.293, 14.772], ["Cu", 0.343, 3.119, 16.496], ["Cu", 3.769, 4.234, 16.496], ["Cu", 1.456, 5.344, 16.498], ["Cu", 4.885, 0.809, 16.501], ["Cu", 2.614, 1.966, 16.561], ["Cu", 3.179, 0.26, 18.298], ["Cu", 2.049, 3.668, 18.298], ["Cu", 0.911, 1.398, 18.299], ["Cu", 4.319, 2.531, 18.299], ["Cu", 5.441, 4.79, 18.308], ["Cu", 2.615, 1.964, 20.079], ["Cu", 4.875, 0.834, 20.089], ["Cu", 1.484, 5.357, 20.09], ["Cu", 3.746, 4.224, 20.09], ["Cu", 0.356, 3.096, 20.091], ["Cu", 5.443, 4.791, 21.879], ["Cu", 4.312, 2.529, 21.877], ["Cu", 3.181, 0.269, 21.877], ["Cu", 2.053, 3.659, 21.878], ["Cu", 0.921, 1.4, 21.876], ["Cu", 1.487, 5.357, 23.669], ["Cu", 0.356, 3.095, 23.67], ["Cu", 4.879, 0.834, 23.67], ["Cu", 3.748, 4.226, 23.67], ["Cu", 2.618, 1.964, 23.67]], "upper_crystal": {"fills_the_heights_above_A": 24.566, "vectors_A": [[-2.2614, 1.1307, 0.0], [-1.1307, -2.2614, 0.0], [1.6961, 0.5654, 1.7878]], "atoms_A": [["Cu", -1.904, 4.226, 20.097]]}}, "notes_on_the_results": {"doubts": ["In r²SCAN the guest hardly binds to this boundary, if at all, so it wouldn't gather there. Its site lies 2.8 Å from the plane, inside a grain."]}, "run_times": ["r²SCAN relaxation between two leads, in our DFT code (100 atoms): 19 s on one H200.", "r²SCAN relaxation of a bicrystal and its third vector, in our DFT code, 2 runs (150 atoms): 180 to 354 s each on 32 vCPUs (AMD EPYC, AMD EPYC 9755).", "r²SCAN relaxation between two leads, in our DFT code, 2 runs (100 to 200 atoms): 253 to 529 s each on 32 vCPUs (AMD EPYC 9755, Intel Xeon).", "r²SCAN transmission in our DFT code, 2 runs (140 to 280 atoms): 156 to 599 s each on one H100.", "PBEsol transmission in our DFT code, 2 runs (140 to 280 atoms): 114 to 344 s each on one H100.", "LAK transmission in our DFT code, 2 runs (140 to 280 atoms): 156 to 520 s each on one H100.", "r²SCAN transmission in our DFT code (140 atoms): 2,637 s on 32 vCPUs (AMD EPYC).", "PBEsol transmission in our DFT code (140 atoms): 2,868 s on 32 vCPUs (Intel Xeon).", "LAK transmission in our DFT code (140 atoms): 1,761 s on 32 vCPUs (AMD EPYC).", "r²SCAN relaxation of a bicrystal and its third vector, in our DFT code, 2 runs (75 atoms): 148 to 233 s each on 16 vCPUs (AMD EPYC, AMD EPYC 9755)."]}